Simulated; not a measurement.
{"formula": "CaLaAsTe", "space_group": "R3m", "property": "band gap", "method": {"name": "HSE06, without phonons or spin–orbit coupling, but for the values that name the coupling", "program": "dft", "known_error": "In our tests on 150 semiconductors to which it gave 1 to 4 eV, HSE06 missed the measured gap by 0.3 eV on average, and was up to about 1 eV too narrow in ionic ones."}, "notes": ["The change that spin–orbit coupling makes to the gap is from HSE06 made self-consistent with it.", "In our tests on 16 gaps under 4 eV, HSE06 with the coupling was 0.2 eV narrower than measured on average, and it can be 1 eV narrower in an ionic crystal.", "Coordinates of k are in the reciprocal axes of the conventional cell."], "structure": {"cell": {"a": 4.428, "c": 21.755}, "sites": [["Ca", "3a", 0, 0, 0], ["La", "3a", 0, 0, 0.4823], ["As", "3a", 0, 0, 0.7434], ["Te", "3a", 0, 0, 0.2449]], "relaxed_in": "r²SCAN+rVV10", "starting_structure": "a calculated one from the Alexandria database"}, "values": {"band_gap_eV": 1.26, "gap_type": "indirect", "valence_top_at": "Γ", "conduction_bottom_at": "zone-boundary point k = (0, 0.5, 1)", "least_direct_gap_eV": 1.94, "least_direct_gap_at": "zone-boundary point k = (0, 0.5, 1)", "band_gap_with_spin_orbit_eV": 1.06, "least_direct_gap_with_spin_orbit_eV": 1.85}, "ground_state": {"method": "r²SCAN+rVV10", "program": "dft", "energy_above_hull_meV_per_atom": 53, "band_gap_eV": 1.04, "band_gap_with_spin_orbit_eV": 0.87, "magnetic_order": "none"}, "run_times": {"this_property": ["HSE06 single point, 2 runs (4 atoms): 7 s (32 k-points) and 13 s (108 k-points) on 16 vCPUs (AMD EPYC).", "HSE06+SOC single point (4 atoms, 32 k-points): 24 s on 16 vCPUs (AMD EPYC).", "Together these used 12 vCPU-minutes."]}}